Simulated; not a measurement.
{"material": "amorphous SiO₂/largely crystalline HfO₂ with an oxide layer of 75% Ga and 25% Sn", "family": "dipole layers between amorphous silica and largely crystalline hafnia", "design": {"dopant": "Ga", "codopant": "Sn", "share": 25}, "added_cations_1e14_per_cm2": {"Ga": 5.44, "Sn": 1.81}, "method": "Learned potentials made this structure. NEP89 quenched the two films, and PET-MAD relaxed them, and then, with every mass set to 25 u, melted the middle of the stack at 5000 K, held it at 3200 K for 4.5 ps, cooled it to 1400 K in 9 ps and then to 100 K, and relaxed it. r²SCAN at 500 eV (PAW, Γ point, dipole correction) then relaxed it for up to 12 steps, towards 0.12 eV/Å. Atoms tagged 0 stayed where the potentials put them, and those tagged 2 moved as one body. The undoped stacks' and crystalline oxides' values were calculated beforehand in the DFT code, with the same PAW files. A threshold shift is the vacuum step of a blank, which is the same stack with a layer of HfO₂, less this stack's.", "check_against_measurements": "This method missed its check: for six elements, differences between mean shifts were 0.32 V off, where 0.25 was allowed and predicting no change gives 0.44. That supports a large change's direction, and not its size. The other quantities are unchecked. No measured shift was compared for Ga. No measured shift was compared for Sn.", "limits": "There is no silicon channel, gate metal or fixed charge, and the layer was put at the interface by hand. The potentials have no explicit long-range electrostatics. PET-MAD's energies favour large dipoles more than r²SCAN's do, so it probably exaggerates differences between layers. The slab's free faces can set its gap. The melt's height is fixed by an assumed volume for each oxide, which the added thickness mostly repeats.", "note": "This is one small glass. Its step scatters from glass to glass by 0.6 to 1.2 V, depending on the layer, so only the mean of many is a prediction. A state's shares are as the DFT code divides it among the atoms, and another division would give other shares.", "zero_of_the_shifts": "The blank only adds HfO₂ to HfO₂, which should shift nothing, yet its vacuum step lies 0.26 ± 0.05 V from that of the stack with no layer, for an unknown cause. So the zero of these shifts is unsure by about that much, and those from the blank were mostly more negative than the measured ones.", "threshold_shift_of_all_cells_V": {"mean": 0.078, "standard_error": 0.067, "cells": 119, "mean_from_the_stack_with_no_layer": 0.344}, "r2SCAN": {"vacuum_step_hafnia_less_silica_eV": -0.479, "slab_gap_eV": 1.907, "highest_filled_state_shares": {"Si": 0.0, "O": 0.96, "Hf": 0.04, "Sn": 0.0, "Ga": 0.0}, "lowest_empty_state_shares": {"Si": 0.04, "O": 0.58, "Hf": 0.01, "Sn": 0.31, "Ga": 0.06}, "threshold_shift_V": -1.387, "largest_force_left_eV_per_angstrom": 0.1, "dopants": {"Ga": {"effective_coordination_number": 4.35, "oxygen_bond_angstrom": 1.898, "share_of_its_oxygens_on_Si": 0.36, "share_of_its_oxygens_on_Hf": 0.64}, "Sn": {"effective_coordination_number": 4.32, "oxygen_bond_angstrom": 1.989, "share_of_its_oxygens_on_Si": 0.75, "share_of_its_oxygens_on_Hf": 0.12}}, "Si_O_Si_bridges": 40, "oxygens_on_one_Si": 16, "O_O_bonds": 0}, "structure_from_the_learned_potentials": {"cell_angstrom": [10.5, 10.5, 29.0], "elements": "Si O O O O Si O Si O O O O O O O O Si O O O O Si Si O Si Si Si Si O O O O O O O O O Si O O O Si Si O O O Si O Si Si Si Si O O Si O O O O O O O Si Si O O Si Si O Si O O O O O O O Hf O O O O O O Hf Hf Hf Hf Hf Hf Hf O O Hf Hf Hf Hf Hf Hf Hf Hf Hf Hf O O O O O Hf O O O Hf O O Hf O O O O O O O O O O O O O Hf O O Hf O O O O O Hf O O O O O O Sn O O O O Ga O Sn Ga O O O Ga Ga Ga O O O Ga O", "tags": "000001100110010111111111100010001000000110111110011101001001010011111110221112121112121112222121111112212212211121221112221222122211222211122112111111111111111111111", "positions_angstrom": [[9.438, 1.567, 7.442], [3.667, 6.087, 7.601], [10.252, 8.343, 5.821], [7.912, 2.169, 7.595], [0.241, 3.894, 8.723], [3.744, 8.455, 15.502], [7.254, 3.373, 14.01], [0.986, 3.529, 7.35], [6.335, 0.138, 7.356], [3.917, 6.162, 11.978], [4.215, 1.608, 11.169], [3.45, 8.221, 9.125], [4.907, 9.695, 5.464], [1.753, 2.218, 10.394], [9.073, 8.654, 8.321], [1.227, 6.014, 10.308], [1.059, 7.32, 11.272], [6.775, 2.008, 11.772], [10.318, 8.177, 10.638], [3.6, 5.124, 14.939], [4.505, 9.903, 15.508], [4.794, 5.329, 10.875], [7.238, 1.882, 13.307], [2.375, 8.166, 11.616], [10.428, 5.098, 9.781], [6.342, 1.71, 7.712], [2.511, 9.424, 8.534], [1.383, 8.343, 6.025], [8.835, 2.9, 16.439], [2.467, 2.821, 7.472], [5.47, 8.047, 7.405], [5.261, 2.635, 6.895], [3.396, 7.956, 13.998], [9.355, 0.16, 6.661], [1.267, 4.969, 6.676], [10.402, 2.577, 6.586], [9.43, 6.233, 9.061], [3.481, 10.419, 5.876], [10.253, 1.352, 8.836], [1.725, 10.25, 9.656], [5.172, 6.356, 9.634], [2.72, 5.62, 6.355], [5.045, 5.768, 15.315], [9.87, 4.456, 11.174], [5.934, 2.099, 9.229], [5.039, 8.561, 12.171], [3.091, 2.804, 11.14], [7.583, 8.795, 6.076], [6.082, 9.27, 6.541], [5.743, 1.424, 10.663], [5.062, 0.932, 15.248], [9.13, 7.706, 9.594], [2.229, 6.995, 5.591], [2.253, 8.361, 16.22], [9.071, 9.065, 6.732], [2.196, 9.582, 5.306], [10.282, 0.552, 11.308], [1.453, 8.596, 7.631], [3.56, 4.339, 5.688], [7.701, 7.648, 10.342], [3.37, 10.364, 7.517], [1.668, 2.947, 16.235], [4.518, 7.212, 8.414], [3.714, 2.834, 6.375], [0.062, 9.63, 13.56], [5.912, 1.682, 16.46], [9.566, 0.021, 12.651], [3.716, 7.69, 12.448], [3.892, 1.92, 14.777], [0.751, 0.991, 10.054], [3.826, 4.084, 10.412], [3.457, 1.497, 5.445], [0.277, 9.817, 21.668], [3.782, 2.043, 21.876], [9.62, 8.344, 15.731], [2.042, 3.368, 19.942], [7.069, 3.115, 18.191], [7.28, 0.57, 23.256], [5.487, 3.406, 20.067], [7.276, 9.816, 21.669], [3.787, 6.058, 18.086], [3.808, 8.554, 18.227], [1.991, 5.937, 19.93], [5.528, 6.977, 23.687], [8.837, 7.041, 17.668], [3.78, 0.569, 23.255], [7.187, 4.713, 19.573], [7.345, 9.82, 19.532], [10.437, 4.208, 16.336], [2.028, 8.408, 22.152], [9.029, 3.161, 22.172], [9.027, 4.535, 23.641], [2.03, 1.72, 23.692], [0.27, 9.893, 19.441], [5.529, 8.407, 22.152], [0.338, 4.699, 19.567], [2.663, 3.461, 14.562], [2.096, 2.066, 18.16], [5.481, 7.289, 18.42], [3.784, 4.679, 19.585], [3.759, 10.075, 19.5], [7.278, 5.827, 23.266], [3.778, 5.828, 23.266], [3.826, 3.28, 18.1], [9.028, 6.976, 23.687], [5.527, 9.782, 23.619], [0.118, 3.108, 18.213], [2.026, 4.535, 23.64], [5.53, 3.159, 22.173], [4.808, 7.281, 16.082], [8.915, 0.619, 19.012], [1.959, 8.641, 19.948], [0.278, 5.826, 23.265], [5.73, 0.606, 19.386], [3.777, 4.567, 21.687], [0.279, 0.57, 23.255], [8.934, 3.435, 20.049], [1.892, 0.671, 19.728], [0.767, 0.246, 17.472], [0.278, 4.568, 21.685], [5.528, 4.535, 23.64], [7.279, 4.569, 21.686], [5.508, 5.923, 19.927], [0.279, 2.046, 21.876], [9.031, 9.78, 23.62], [2.027, 6.976, 23.685], [7.064, 6.028, 17.984], [3.779, 7.291, 21.87], [0.278, 7.29, 21.868], [9.029, 8.406, 22.152], [5.59, 8.635, 20.024], [0.886, 5.541, 17.664], [2.03, 3.159, 22.172], [9.03, 1.719, 23.694], [7.278, 7.29, 21.869], [7.281, 2.045, 21.877], [0.529, 4.276, 14.308], [9.167, 5.878, 19.311], [2.126, 7.212, 18.381], [5.532, 1.72, 23.694], [2.03, 9.782, 23.62], [7.284, 8.525, 17.962], [9.06, 8.772, 20.07], [3.774, 9.816, 21.667], [6.187, 10.393, 10.374], [6.741, 8.901, 11.417], [0.496, 6.798, 12.767], [8.359, 9.253, 12.588], [6.235, 0.855, 14.074], [2.584, 3.232, 12.596], [7.028, 3.297, 16.207], [0.201, 8.237, 18.059], [9.537, 7.853, 13.823], [0.614, 9.253, 16.443], [5.848, 4.656, 16.137], [9.144, 5.743, 16.217], [8.752, 1.249, 13.324], [8.869, 2.349, 18.405], [5.301, 2.102, 18.347], [10.222, 5.013, 12.86], [5.924, 6.232, 14.044], [6.179, 4.838, 11.535], [8.639, 6.036, 13.291], [6.965, 5.083, 13.147], [3.685, 0.834, 17.933]]}, "structure_after_r2SCAN": {"cell_angstrom": [10.5, 10.5, 29.0], "elements": "Si O O O O Si O Si O O O O O O O O Si O O O O Si Si O Si Si Si Si O O O O O O O O O Si O O O Si Si O O O Si O Si Si Si Si O O Si O O O O O O O Si Si O O Si Si O Si O O O O O O O Hf O O O O O O Hf Hf Hf Hf Hf Hf Hf O O Hf Hf Hf Hf Hf Hf Hf Hf Hf Hf O O O O O Hf O O O Hf O O Hf O O O O O O O O O O O O O Hf O O Hf O O O O O Hf O O O O O O Sn O O O O Ga O Sn Ga O O O Ga Ga Ga O O O Ga O", "tags": "000001100110010111111111100010001000000110111110011101001001010011111110221112121112121112222121111112212212211121221112221222122211222211122112111111111111111111111", "positions_angstrom": [[9.438, 1.567, 7.442], [3.667, 6.087, 7.601], [10.252, 8.343, 5.821], [7.912, 2.169, 7.595], [0.241, 3.894, 8.723], [3.612, 8.444, 15.429], [7.191, 3.363, 13.954], [0.986, 3.529, 7.35], [6.335, 0.138, 7.356], [3.876, 6.175, 11.901], [4.213, 1.63, 11.162], [3.45, 8.221, 9.125], [4.907, 9.695, 5.464], [1.75, 2.199, 10.367], [9.073, 8.654, 8.321], [1.195, 6.004, 10.3], [1.007, 7.311, 11.254], [6.796, 2.014, 11.719], [10.263, 8.17, 10.638], [3.486, 5.128, 14.809], [4.395, 9.882, 15.4], [4.77, 5.322, 10.833], [7.196, 1.87, 13.269], [2.313, 8.172, 11.557], [10.404, 5.09, 9.773], [6.342, 1.71, 7.712], [2.511, 9.424, 8.534], [1.383, 8.343, 6.025], [8.689, 2.846, 16.343], [2.467, 2.821, 7.472], [5.47, 8.047, 7.405], [5.261, 2.635, 6.895], [3.308, 7.946, 13.917], [9.355, 0.16, 6.661], [1.267, 4.969, 6.676], [10.402, 2.577, 6.586], [9.43, 6.233, 9.061], [3.481, 10.419, 5.876], [10.253, 1.352, 8.836], [1.714, 10.237, 9.652], [5.187, 6.353, 9.61], [2.72, 5.62, 6.355], [4.925, 5.764, 15.209], [9.819, 4.438, 11.139], [5.92, 2.106, 9.215], [4.957, 8.594, 12.091], [3.074, 2.813, 11.107], [7.583, 8.795, 6.076], [6.082, 9.27, 6.541], [5.734, 1.432, 10.648], [4.954, 0.909, 15.144], [9.093, 7.697, 9.586], [2.229, 6.995, 5.591], [2.101, 8.34, 16.092], [9.071, 9.065, 6.732], [2.196, 9.582, 5.306], [10.268, 0.547, 11.307], [1.453, 8.596, 7.631], [3.56, 4.339, 5.688], [7.648, 7.656, 10.3], [3.37, 10.364, 7.517], [1.528, 2.896, 16.145], [4.518, 7.212, 8.414], [3.714, 2.834, 6.375], [0.003, 9.596, 13.535], [5.776, 1.657, 16.368], [9.525, 0.009, 12.636], [3.652, 7.695, 12.379], [3.786, 1.894, 14.662], [0.742, 0.978, 10.056], [3.806, 4.082, 10.356], [3.457, 1.497, 5.445], [0.097, 9.787, 21.56], [3.601, 2.014, 21.768], [9.463, 8.31, 15.661], [1.871, 3.339, 19.832], [6.908, 3.097, 18.092], [7.1, 0.541, 23.149], [5.317, 3.363, 19.955], [7.096, 9.787, 21.562], [3.618, 6.02, 17.983], [3.643, 8.525, 18.098], [1.82, 5.906, 19.835], [5.348, 6.948, 23.58], [8.662, 7.001, 17.574], [3.599, 0.54, 23.148], [7.024, 4.684, 19.476], [7.176, 9.782, 19.428], [10.293, 4.161, 16.249], [1.848, 8.378, 22.045], [8.849, 3.132, 22.064], [8.847, 4.506, 23.534], [1.85, 1.691, 23.584], [0.099, 9.855, 19.355], [5.349, 8.378, 22.044], [0.172, 4.661, 19.475], [2.561, 3.442, 14.51], [1.93, 2.017, 18.076], [5.316, 7.249, 18.321], [3.616, 4.643, 19.481], [3.592, 10.029, 19.391], [7.098, 5.798, 23.159], [3.598, 5.798, 23.159], [3.664, 3.245, 17.998], [8.848, 6.947, 23.58], [5.347, 9.752, 23.512], [-0.046, 3.072, 18.12], [1.846, 4.506, 23.533], [5.349, 3.13, 22.065], [4.667, 7.257, 15.996], [8.741, 0.582, 18.903], [1.797, 8.612, 19.831], [0.098, 5.797, 23.158], [5.578, 0.57, 19.261], [3.596, 4.538, 21.58], [0.099, 0.541, 23.148], [8.766, 3.392, 19.937], [1.719, 0.639, 19.638], [0.609, 0.215, 17.385], [0.097, 4.539, 21.578], [5.348, 4.506, 23.533], [7.099, 4.54, 21.578], [5.337, 5.884, 19.818], [0.099, 2.016, 21.769], [8.851, 9.75, 23.513], [1.847, 6.947, 23.578], [6.898, 5.982, 17.88], [3.598, 7.262, 21.763], [0.097, 7.261, 21.761], [8.849, 8.377, 22.045], [5.416, 8.605, 19.909], [0.732, 5.498, 17.568], [1.85, 3.13, 22.065], [8.849, 1.69, 23.586], [7.098, 7.261, 21.762], [7.1, 2.016, 21.77], [0.44, 4.249, 14.245], [8.998, 5.838, 19.207], [1.96, 7.165, 18.289], [5.351, 1.69, 23.587], [1.849, 9.753, 23.513], [7.116, 8.485, 17.854], [8.89, 8.73, 19.952], [3.594, 9.786, 21.56], [6.17, 10.4, 10.346], [6.684, 8.898, 11.389], [0.452, 6.784, 12.747], [8.305, 9.247, 12.546], [6.151, 0.845, 13.983], [2.539, 3.272, 12.536], [6.89, 3.274, 16.136], [0.037, 8.193, 17.96], [9.469, 7.825, 13.771], [0.469, 9.219, 16.372], [5.709, 4.625, 16.006], [8.998, 5.699, 16.117], [8.707, 1.231, 13.309], [8.706, 2.314, 18.303], [5.14, 2.076, 18.255], [10.156, 5.007, 12.813], [5.851, 6.25, 13.972], [6.141, 4.82, 11.503], [8.57, 6.04, 13.208], [6.904, 5.073, 13.123], [3.52, 0.795, 17.837]]}, "run_times": ["melt and quench of 2 cells with the learned potential PET-MAD, 64 runs (165 atoms): 4,170 to 7,216 s each on 4 vCPUs (AMD EPYC).", "r²SCAN relaxation, 128 runs (165 atoms): 129 to 1,462 s each on 16 vCPUs (AMD EPYC, Intel Xeon).", "HSE06 single point, 4 runs (165 atoms): 573 to 1,313 s each on 16 vCPUs (AMD EPYC, Intel Xeon)."]}